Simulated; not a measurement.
{"formula": "MnAl2O4", "space_group": "Fd-3m", "property": "relaxed structure and formation energy", "method": {"name": "r²SCAN+U (U = 1.7 eV on Mn)", "program": "dft", "known_error": "On oxides and halides with a U in our tests, it missed measured formation enthalpies by 0.03 eV per atom and volumes by 1% on average. Its competing phases and elements may have used one too. Put on one zero, their energies agreed within 0.13 meV per atom in nine of ten, but about one magnetic run in fifty ended in another state."}, "notes": ["A learned potential took the relaxation's first steps, and DFT finished it. No distortion of lower symmetry was looked for, except any that an order of spins or orbitals brings, so the crystal may be unstable against one.", "The hull is built from a list of measured and predicted phases of these elements, in the same method. Most of those were relaxed by a learned potential and then loosely by DFT, which in a few left the potential's cell as it was.", "The energies of the metals with a U, and of O₂, F₂ and Cl₂, each have a shift that is fitted to measured formation enthalpies.", "The formation energy is relative to Mn's fitted energy, fcc Al and O₂'s fitted energy.", "In our tests on oxides of divalent Mn or Ni, the gap in r²SCAN with a U was mostly too narrow, by up to 1.8 eV.", "r²SCAN+U can choose the wrong magnetic order, or give one to a crystal that really has none."], "structure": {"origin_choice": 2, "cell": {"a": 8.209}, "sites": [["Mn", "8a", 0.125, 0.125, 0.125], ["Al", "16d", 0.5, 0.5, 0.5], ["O", "32e", 0.2665, 0.2665, 0.2665]], "relaxed_in": "r²SCAN+U (U = 1.7 eV on Mn)", "before_relaxation": {"source": "a calculated one from the Materials Project", "space_group": "Fd-3m", "origin_choice": 2, "cell": {"a": 8.187}, "sites": [["Mn", "8a", 0.125, 0.125, 0.125], ["Al", "16d", 0.5, 0.5, 0.5], ["O", "32e", 0.2664, 0.2664, 0.2664]]}}, "values": {"formation_energy_eV_per_atom": -3.024, "energy_above_hull_meV_per_atom": 0, "band_gap_eV": 3.69, "gap_is_direct": true, "least_direct_gap_eV": 3.69, "density_g_per_cm3": 4.15, "volume_Å3_per_atom": 9.88, "magnetic_order": "antiferromagnetic", "kind_of_order_is_decided_in_this_method": true, "net_moment_μB_per_formula_unit": 0.0, "dimensions_of_bonding": 3, "is_polar": false, "nearest_neighbours_Å": {"Al–O": 1.93, "Mn–O": 2.01}, "neighbours": {"Mn": "4 O at 2.01 Å [MnO₄ tetrahedron]", "Al": "6 O at 1.93 Å [AlO₆ octahedron, angles 82 to 98°]", "O": "3 Al at 1.93 Å and 1 Mn at 2.01 Å"}, "shortest_distances_of_other_pairs_Å": {"Al–Al": 2.9, "Mn–Al": 3.4, "Mn–Mn": 3.55}, "lowest_mixture_of_other_formulas": [{"formula": "Al2O3", "space_group": "R-3c", "share_of_atoms": 0.714, "formation_energy_eV_per_atom": -3.397, "structure_is_from": "the Materials Project"}, {"formula": "MnO", "space_group": "Fm-3m", "share_of_atoms": 0.286, "formation_energy_eV_per_atom": -1.97, "structure_is_from": "the Materials Project"}], "energy_above_that_mixture_meV_per_atom": -35}, "measured": ["The measured magnetic order is antiferromagnetic, in a collinear Néel pattern, at 8 K, by elastic neutron scattering, on a single crystal (MacDougall et al., arXiv:1607.05309, 2016).", "The measured Néel temperature is 40 K, by polarised neutron diffraction, on a polycrystal (Nair et al., arXiv:1405.4694, 2014).", "The measured Weiss temperature is −139 K, by SQUID magnetometry, on a single crystal (MacDougall et al., arXiv:1607.05309, 2016).", "The measured bulk modulus is 200 GPa, at room temperature, by Brillouin spectroscopy, on a single crystal (Bruschini et al., American Mineralogist, 2015).", "The measured isotropic shear modulus is 88.7 GPa, at room temperature, by Brillouin spectroscopy, on a single crystal (Bruschini et al., American Mineralogist, 2015). In a magnet, the spins and their domains can soften a measured modulus.", "The measured melting point is 2108 K, from the phase diagram (Jacob, Canadian Metallurgical Quarterly, 1981).", "The measured standard entropy is 16.96 J/(K·mol of atoms), at 298.15 K, by relaxation calorimetry (Navarro et al., Journal of Materials Research and Technology, 2020).", "The measured highest Raman-active phonon that isn't an LO mode is 775 cm⁻¹, at room temperature, by Raman spectroscopy, on a single crystal (D’Ippolito et al., Journal of Raman Spectroscopy, 2015).", "The measured elastic constants are C₁₁ = 271.3 GPa, C₁₂ = 164.8 GPa and C₄₄ = 124.9 GPa, at room temperature, by Brillouin spectroscopy, on a single crystal (Bruschini et al., American Mineralogist, 2015). In a magnet, the spins and their domains can soften a measured modulus.", "A real order can be non-collinear, or repeat over a longer distance than any of the few arrangements that are calculated.", "Measured: density 4.04 g/cm³ (spinel, X-ray density).", "Measured: density 4.03 g/cm³ (spinel, X-ray density, from cell of artificial compound).", "Measured: density 4.077 g/cm³ (spinel, X-ray density from cell).", "Measured: formation enthalpy -501.4 kcal/mol (spinel, 298 K).", "Measured: formation enthalpy -2100.4 kJ/mol (cubic, 298 K)."], "notes_on_the_results": {"notes": ["Through its 4 O, Mn shares corners with 12 Al. Through its 6 O, Al shares edges with 6 Al, and corners with 6 Mn.", "Learned potentials relaxed some other structures of this formula and put them higher, and DFT didn't calculate them. The nearest is in space group Imma, and is estimated to lie about 120 meV per atom higher.", "The relaxed crystal is itself among the listed phases, one from the Materials Project, and the Materials Project or the COD lists a sample in its space group.", "Occupations of the d shells' natural orbitals, out of 1 for each spin, with U = 1.7 eV on Mn: Mn, majority 1.00 × 2, 0.99 × 3 and minority 0.08 × 3, 0.03 × 2.", "The band gap is direct, at Γ."]}, "run_times": {"relaxation_and_ground_state": ["r²SCAN+U single point, 8 runs (spin-polarised): from 4 s (14 atoms, 4×4×4 k-mesh) to 16 s (14 atoms, 7×7×7 k-mesh) on 4 vCPUs, summing to 55 s.", "r²SCAN+U relaxation (14 atoms, 4×4×4 k-mesh, spin-polarised, 5 steps): 8 s on 4 vCPUs (AMD EPYC).", "r²SCAN+U single point with band energies, 2 runs (14 atoms, 7×7×7 k-mesh, spin-polarised): 10 s (bands at 2 k-points) and 14 s (bands at 32 k-points) on 4 vCPUs (AMD EPYC).", "Together these used 5.8 vCPU-minutes."]}}